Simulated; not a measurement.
{"case": "In in place of Ge or Si at the interface of Si₀.₅Ge₀.₅ on Si(001)", "method": "The results below are calculated by density functional theory, and not measured. Each follows the name of its functional. The learned potential PET-MAD relaxed 182 starting structures. From its lowest and displacements of the best, r²SCAN in our DFT code (PAW, 500 eV, Gaussian smearing of 0.1 eV) relaxed 23 to 0.02 eV/Å on a shifted 3×3 k-mesh, and gave the listed sites' values on 7×7. The cell keeps the clean superlattice's size. HSE06, also in our DFT code, ran on the whole cell at r²SCAN's structures. Its value is its difference from r²SCAN on 3×3, added to r²SCAN's. Taking that on 2×2 instead moves the energies and shifts that are given by up to 0.01 eV. Band edges are the bulk crystal's in the same functional, placed in the cell by the potential at its atoms. For the lower density, only each region's lowest site, and any undistorted rival of a distorted one, were relaxed again by r²SCAN in a wider cell, with spin where they had it and values on 4×4. The meshes leave a change of under about 0.03 eV between the densities unresolved. A site has spin only where a moment is given. Nothing has spin–orbit coupling.", "check_against_measurements": "Eight partition energies, of B, P and As between Si or Ge and SiGe and of Be and Zn at junctions on GaAs and InP, were compared with values worked out from measured concentrations, after scaling to the measured alloy where that differed. r²SCAN had the preferred side right in all eight and missed them by 0.05 eV (root mean square), and HSE06 by 0.07 eV, against 0.12 eV for guessing no preference. Arsenic was tested only against Ge, and the values on Si are means over two ordered alloys, of which that with 25% Ge gave P no preference. No measurement tested the segregation energies to the interface itself, the shifts, the offsets, any interstitial, any other dopant or host, or any other sort of junction.", "numerical_checks": "In 13 cases at such junctions, r²SCAN single points in VASP came within 0.02 eV of our DFT code's for one segregation energy each and any shift, and a finer k-mesh moved those by up to 0.02 eV. A longer search found no lower site for that energy. In eight more, with Li, Na, Cu, Br, Tl, Pb, Sc and Cd, r²SCAN in VASP came within 0.03 eV.", "limits": "This is one ordered interface at 0 K, with one dopant atom in each cell. It has no steps, dislocations, vacancies, clusters or second phases, which can dominate a real sample, and nothing tests whether so much of the dopant would dissolve.", "interface": "Calculated figures here are r²SCAN's, unless another method is named. The cell is a coherent (001) superlattice of 27 Å of Si and 28 Å of Si₀.₅Ge₀.₅, in the diamond structure, at r²SCAN's lattice constant of Si (a = 5.444 Å). The Si₀.₅Ge₀.₅ is compressed by 1.9% in the plane. The Si₀.₅Ge₀.₅ is an ordered stand-in for the random alloy, in which every atom has two Ge and two Si neighbours. The atoms and the period were relaxed in r²SCAN from the ideal lattice's sites. No intermixed or stepped interface was tried, and there are no dislocations.", "definitions": "The segregation energy is that of the cell with In on the lowest site found at the interface, less that with it on the lowest found in one side's interior, both in place of Ge or Si. It is negative where the dopant prefers the interface, which reaches from about 3.6 Å under the boundary to 2.8 Å over it. The boundary is the height at which Si, below, meets Si₀.₅Ge₀.₅. The energies in sites count from that lowest site at the interface. Every cell is neutral and has one dopant, so in an interior too the dopants form a sheet. Its carriers can pass to the other side, 1 to 2 nm away, so that reference isn't a bulk crystal's at a set Fermi level. The shift is the rise that the dopant gives to the bands of Si₀.₅Ge₀.₅ against those of Si, from the electrostatic potential at each side's deep atoms, followed along its slope to the boundary. Only one of the cell's two interfaces is doped. An offset is the edge of Si₀.₅Ge₀.₅ less that of Si. In was also tried as an interstitial, with DFT only where the potential put that near the lowest. Sites that replace different atoms are compared at the chemical potentials that the crystals Si and SiGe set.", "warnings": ["The alloy is one ordered arrangement. In r²SCAN two such alloys on Si departed from a steady trend with Ge by about 0.1 eV in the conduction offset and 0.06 eV in donors' energies, so smaller values needn't have a random alloy's sign."], "dopant_density_in_1e14_per_cm2": 1.69, "segregation_energy_eV": {"from the interior of Si": {"r2SCAN": -0.28, "HSE06": -0.32}, "from the interior of Si₀.₅Ge₀.₅": {"r2SCAN": 0.05, "HSE06": 0.06}}, "band_offset_shift_eV": {"r2SCAN": null, "HSE06": null}, "lowest_site_at_the_interface": {"relaxed_in": "r2SCAN", "place": "the second atomic layer of Si₀.₅Ge₀.₅", "sort": "in place of Si", "height_over_the_boundary_A": 2.1, "neighbours": "2 Si at 2.51 to 2.53 Å and 2 Ge at 2.55 to 2.57 Å", "replaces_atom": 87}, "partition_energy_eV": {"inside Si₀.₅Ge₀.₅ less inside Si": {"r2SCAN": -0.33, "HSE06": -0.38}}, "band_offsets_eV": {"r2SCAN": {"clean": {"valence": 0.33, "conduction": 0.1}}, "HSE06": {"clean": {"valence": 0.38, "conduction": 0.08}}}, "at_a_lower_density_in_r2SCAN": {"dopant_density_in_1e14_per_cm2": 0.84, "segregation_energy_eV": {"from the interior of Si": -0.24, "from the interior of Si₀.₅Ge₀.₅": 0.08}, "band_offset_shift_eV": null, "neighbours_at_the_interface": "2 Si at 2.51 to 2.52 Å and 2 Ge at 2.55 Å"}, "sites": [{"relaxed_in": "r2SCAN", "place": "the interior of Si", "sort": "in place of Si", "height_over_the_boundary_A": -14.3, "neighbours": "4 Si at 2.53 Å", "replaces_atom": 37, "counts_as_the_interface": false, "energy_eV": {"r2SCAN": 0.28, "HSE06": 0.32}}, {"relaxed_in": "r2SCAN", "place": "the sixth atomic layer of Si", "sort": "in place of Si", "height_over_the_boundary_A": -7.5, "neighbours": "4 Si at 2.52 to 2.53 Å", "replaces_atom": 57, "counts_as_the_interface": false, "energy_eV": {"r2SCAN": 0.28}}, {"relaxed_in": "r2SCAN", "place": "the third atomic layer of Si", "sort": "in place of Si", "height_over_the_boundary_A": -3.4, "neighbours": "4 Si at 2.52 to 2.53 Å", "replaces_atom": 71, "counts_as_the_interface": true, "energy_eV": {"r2SCAN": 0.22}, "band_offset_shift_eV": {"r2SCAN": null}}, {"relaxed_in": "r2SCAN", "place": "the first atomic layer of Si", "sort": "in place of Si", "height_over_the_boundary_A": -0.7, "neighbours": "3 Si at 2.50 to 2.55 Å and 1 Ge at 2.59 Å", "replaces_atom": 77, "counts_as_the_interface": true, "energy_eV": {"r2SCAN": 0.12}, "band_offset_shift_eV": {"r2SCAN": null}}, {"relaxed_in": "r2SCAN", "place": "the first atomic layer of Si₀.₅Ge₀.₅", "sort": "in place of Si", "height_over_the_boundary_A": 0.7, "neighbours": "3 Si at 2.50 to 2.54 Å and 1 Ge at 2.59 Å", "replaces_atom": 83, "counts_as_the_interface": true, "energy_eV": {"r2SCAN": 0.11}, "band_offset_shift_eV": {"r2SCAN": null}}, {"relaxed_in": "r2SCAN", "place": "the second atomic layer of Si₀.₅Ge₀.₅", "sort": "in place of Ge", "height_over_the_boundary_A": 2.1, "neighbours": "2 Si at 2.51 to 2.52 Å and 2 Ge at 2.55 to 2.56 Å", "replaces_atom": 85, "counts_as_the_interface": true, "energy_eV": {"r2SCAN": 0.06, "HSE06": 0.08}, "band_offset_shift_eV": {"r2SCAN": null, "HSE06": null}}, {"relaxed_in": "r2SCAN", "place": "the second atomic layer of Si₀.₅Ge₀.₅", "sort": "in place of Si", "height_over_the_boundary_A": 2.1, "neighbours": "2 Si at 2.51 to 2.53 Å and 2 Ge at 2.55 to 2.57 Å", "replaces_atom": 87, "counts_as_the_interface": true, "energy_eV": {"r2SCAN": 0.0, "HSE06": 0.0}, "band_offset_shift_eV": {"r2SCAN": null, "HSE06": null}}, {"relaxed_in": "r2SCAN", "place": "the interior of Si₀.₅Ge₀.₅", "sort": "in place of Ge", "height_over_the_boundary_A": 13.3, "neighbours": "2 Si at 2.51 to 2.52 Å and 2 Ge at 2.54 to 2.55 Å", "replaces_atom": 117, "counts_as_the_interface": false, "energy_eV": {"r2SCAN": 0.04}}, {"relaxed_in": "r2SCAN", "place": "the interior of Si₀.₅Ge₀.₅", "sort": "in place of Si", "height_over_the_boundary_A": 13.3, "neighbours": "2 Si at 2.52 Å and 2 Ge at 2.56 Å", "replaces_atom": 119, "counts_as_the_interface": false, "energy_eV": {"r2SCAN": -0.05, "HSE06": -0.06}}], "change_in_an_electrons_potential_energy": {"about": "In r²SCAN, with the dopant on that lowest site: the median over the other atoms in slices of 4 Å, against the deep atoms of Si.", "height_over_the_boundary_A": [-26, -22, -18, -14, -10, -6, -2, 2, 6, 11, 14, 18, 22, 26], "eV": [-0.03, -0.02, -0.01, 0.0, 0.0, 0.02, 0.03, -0.02, -0.02, -0.05, -0.05, -0.05, -0.04, -0.03]}, "why_null": ["For r²SCAN's shift, HSE06's shift, the lower density's shift and a shift in sites: the doped cell has a partly filled band or bent bands, so that the shift depends on where it's read."], "structures": {"about": "Cartesian positions in Å, both relaxed in r²SCAN. The doped one has the lowest site at the interface, and began from PET-MAD's relaxed structure. Atoms count from 1.", "cell": [[7.6995, 0.0, 0.0], [0.0, 7.6995, 0.0], [0.0, 0.0, 55.3415]], "boundary_z": 27.25, "clean": ["Si 0.008 -0.029 0.707", "Si 3.858 3.821 0.707", "Si 3.843 0.025 0.694", "Si -0.007 3.874 0.694", "Si 1.928 0.006 2.065", "Si 5.778 3.856 2.066", "Si 5.772 -0.008 2.053", "Si 1.922 3.841 2.052", "Si 1.918 1.927 3.427", "Si 5.767 5.777 3.427", "Si 1.932 5.771 3.414", "Si 5.782 1.921 3.414", "Si 3.852 1.925 4.776", "Si 0.003 5.775 4.775", "Si 3.846 5.772 4.788", "Si -0.003 1.922 4.788", "Si 0.001 -0.004 6.144", "Si 3.850 3.846 6.144", "Si 3.849 0.001 6.142", "Si -0.001 3.851 6.142", "Si 1.925 0.000 7.505", "Si 5.775 3.850 7.505", "Si 5.774 -0.003 7.503", "Si 1.924 3.847 7.503", "Si 1.923 1.924 8.866", "Si 5.773 5.774 8.866", "Si 1.926 5.773 8.864", "Si 5.775 1.923 8.864", "Si 3.850 1.924 10.226", "Si 0.000 5.773 10.226", "Si 3.849 5.773 10.227", "Si -0.001 1.924 10.227", "Si -0.001 -0.002 11.588", "Si 3.850 3.848 11.588", "Si 3.849 -0.001 11.588", "Si 0.000 3.849 11.588", "Si 1.924 -0.001 12.949", "Si 5.774 3.849 12.949", "Si 5.774 -0.001 12.949", "Si 1.925 3.848 12.949", "Si 1.925 1.923 14.311", "Si 5.774 5.773 14.311", "Si 1.924 5.774 14.310", "Si 5.774 1.924 14.310", "Si 3.849 1.923 15.672", "Si 0.000 5.773 15.672", "Si 3.849 5.774 15.672", "Si 0.000 1.924 15.672", "Si -0.001 -0.001 17.032", "Si 3.849 3.849 17.032", "Si 3.850 -0.002 17.034", "Si 0.000 3.848 17.034", "Si 1.923 -0.001 18.394", "Si 5.773 3.849 18.393", "Si 5.775 0.000 18.395", "Si 1.925 3.849 18.395", "Si 1.925 1.923 19.755", "Si 5.775 5.773 19.755", "Si 1.924 5.775 19.757", "Si 5.774 1.925 19.757", "Si 3.849 1.922 21.118", "Si -0.001 5.772 21.118", "Si 3.851 5.778 21.116", "Si 0.001 1.928 21.116", "Si -0.003 0.002 22.472", "Si 3.847 3.852 22.472", "Si 3.852 -0.001 22.485", "Si 0.003 3.849 22.485", "Si 1.917 -0.001 23.833", "Si 5.768 3.848 23.833", "Si 5.782 0.004 23.846", "Si 1.932 3.854 23.846", "Si 1.929 1.919 25.195", "Si 5.779 5.769 25.195", "Si 1.922 5.784 25.208", "Si 5.772 1.934 25.208", "Si 3.844 1.901 26.567", "Si -0.007 5.751 26.567", "Si 3.858 5.804 26.553", "Si 0.008 1.955 26.553", "Ge -0.032 0.011 27.934", "Ge 3.818 3.860 27.934", "Si 3.875 -0.005 27.949", "Si 0.025 3.845 27.950", "Ge 1.940 -0.030 29.343", "Ge 5.789 3.819 29.343", "Si 5.756 0.026 29.358", "Si 1.906 3.877 29.358", "Ge 1.954 1.942 30.748", "Ge 5.804 5.792 30.748", "Si 1.897 5.758 30.763", "Si 5.746 1.907 30.763", "Si 3.866 1.905 32.169", "Si 0.016 5.754 32.169", "Ge 3.832 5.799 32.154", "Ge -0.018 1.949 32.154", "Ge -0.024 -0.017 33.567", "Ge 3.826 3.833 33.566", "Si 3.870 0.018 33.569", "Si 0.020 3.867 33.569", "Ge 1.945 -0.023 34.973", "Ge 5.794 3.827 34.972", "Si 5.754 0.022 34.976", "Si 1.905 3.871 34.975", "Ge 1.948 1.946 36.379", "Ge 5.797 5.796 36.379", "Si 1.903 5.756 36.381", "Si 5.753 1.907 36.381", "Si 3.869 1.906 37.788", "Si 0.018 5.756 37.787", "Ge 3.828 5.797 37.785", "Ge -0.021 1.948 37.785", "Ge -0.023 -0.020 39.192", "Ge 3.827 3.830 39.192", "Si 3.869 0.020 39.192", "Si 0.019 3.870 39.192", "Ge 1.945 -0.021 40.598", "Ge 5.796 3.829 40.598", "Si 5.754 0.021 40.598", "Si 1.904 3.871 40.598", "Ge 1.945 1.948 42.004", "Ge 5.796 5.797 42.004", "Si 1.904 5.756 42.004", "Si 5.754 1.906 42.004", "Si 3.869 1.907 43.410", "Si 0.019 5.756 43.410", "Ge 3.827 5.797 43.410", "Ge -0.023 1.947 43.411", "Ge -0.022 -0.021 44.818", "Ge 3.828 3.829 44.817", "Si 3.868 0.021 44.815", "Si 0.018 3.871 44.815", "Ge 1.948 -0.020 46.224", "Ge 5.796 3.830 46.224", "Si 5.752 0.021 46.221", "Si 1.903 3.870 46.221", "Ge 1.945 1.949 47.629", "Ge 5.793 5.799 47.630", "Si 1.904 5.755 47.627", "Si 5.754 1.905 47.627", "Si 3.870 1.909 49.033", "Si 0.019 5.759 49.032", "Ge 3.825 5.792 49.036", "Ge -0.024 1.943 49.036", "Ge -0.018 -0.023 50.448", "Ge 3.832 3.826 50.448", "Si 3.865 0.022 50.433", "Si 0.016 3.872 50.433", "Ge 1.954 -0.016 51.854", "Ge 5.804 3.833 51.854", "Si 5.746 0.018 51.839", "Si 1.897 3.869 51.839", "Ge 1.939 1.957 53.259", "Ge 5.790 5.806 53.259", "Si 1.906 5.749 53.245", "Si 5.756 1.899 53.244", "Si 3.875 1.930 54.652", "Si 0.025 5.780 54.653", "Ge 3.818 5.765 54.668", "Ge -0.032 1.915 54.668"], "doped": ["Si -0.013 0.005 0.674", "Si 3.837 3.854 0.674", "Si 3.822 0.058 0.660", "Si -0.028 3.908 0.661", "Si 1.908 0.040 2.029", "Si 5.757 3.890 2.029", "Si 5.751 0.025 2.015", "Si 1.901 3.875 2.015", "Si 1.896 1.960 3.386", "Si 5.746 5.810 3.386", "Si 1.911 5.804 3.373", "Si 5.761 1.954 3.373", "Si 3.831 1.958 4.730", "Si -0.018 5.808 4.730", "Si 3.825 5.805 4.743", "Si -0.024 1.956 4.743", "Si -0.020 0.029 6.095", "Si 3.829 3.879 6.095", "Si 3.827 0.035 6.093", "Si -0.023 3.885 6.093", "Si 1.904 0.033 7.452", "Si 5.753 3.883 7.452", "Si 5.752 0.031 7.450", "Si 1.903 3.881 7.451", "Si 1.902 1.957 8.810", "Si 5.751 5.807 8.809", "Si 1.904 5.806 8.808", "Si 5.754 1.956 8.807", "Si 3.828 1.956 10.165", "Si -0.022 5.807 10.165", "Si 3.827 5.807 10.167", "Si -0.023 1.956 10.166", "Si -0.023 0.031 11.524", "Si 3.828 3.881 11.522", "Si 3.828 0.032 11.524", "Si -0.023 3.882 11.522", "Si 1.902 0.032 12.880", "Si 5.752 3.881 12.880", "Si 5.752 0.031 12.882", "Si 1.902 3.881 12.877", "Si 1.902 1.958 14.236", "Si 5.752 5.805 14.239", "Si 1.902 5.805 14.236", "Si 5.752 1.957 14.239", "Si 3.825 1.958 15.594", "Si -0.021 5.804 15.595", "Si 3.825 5.805 15.594", "Si -0.021 1.958 15.595", "Si -0.020 0.031 16.948", "Si 3.825 3.881 16.954", "Si 3.823 0.031 16.949", "Si -0.022 3.881 16.956", "Si 1.900 0.031 18.311", "Si 5.750 3.881 18.310", "Si 5.751 0.032 18.297", "Si 1.902 3.881 18.317", "Si 1.901 1.952 19.672", "Si 5.750 5.813 19.658", "Si 1.900 5.809 19.674", "Si 5.749 1.949 19.659", "Si 3.831 1.945 21.024", "Si -0.034 5.811 21.023", "Si 3.833 5.815 21.023", "Si -0.031 1.951 21.021", "Si -0.031 0.032 22.388", "Si 3.839 3.880 22.359", "Si 3.830 0.029 22.401", "Si -0.042 3.880 22.368", "Si 1.892 0.027 23.746", "Si 5.742 3.877 23.746", "Si 5.757 0.034 23.770", "Si 1.903 3.882 23.681", "Si 1.898 1.989 25.055", "Si 5.754 5.794 25.117", "Si 1.897 5.769 25.066", "Si 5.746 1.966 25.131", "Si 3.784 1.955 26.453", "Si -0.001 5.753 26.457", "Si 3.802 5.807 26.441", "Si 0.009 1.998 26.449", "Ge 0.033 0.028 27.759", "Ge 3.796 3.889 27.879", "Si 3.740 0.025 27.760", "Si 0.011 3.869 27.891", "Ge 1.912 -0.001 29.281", "Ge 5.773 3.854 29.299", "In 5.715 0.088 29.312", "Si 1.887 3.908 29.312", "Ge 1.935 1.973 30.707", "Ge 5.806 5.729 30.843", "Si 1.885 5.790 30.724", "Si 5.726 2.066 30.884", "Si 3.813 1.983 32.196", "Si 0.036 5.756 32.192", "Ge 3.799 5.810 32.167", "Ge -0.002 2.022 32.181", "Ge -0.038 0.020 33.557", "Ge 3.758 3.880 33.628", "Si 3.848 0.057 33.560", "Si 0.049 3.907 33.635", "Ge 1.927 0.014 34.975", "Ge 5.773 3.867 34.972", "Si 5.736 0.061 34.965", "Si 1.886 3.914 35.069", "Ge 1.932 1.962 36.414", "Ge 5.779 5.838 36.380", "Si 1.885 5.818 36.422", "Si 5.736 1.943 36.381", "Si 3.861 1.936 37.801", "Si -0.009 5.804 37.803", "Ge 3.820 5.845 37.801", "Ge -0.047 1.979 37.797", "Ge -0.051 0.020 39.211", "Ge 3.812 3.868 39.194", "Si 3.860 0.060 39.211", "Si -0.002 3.908 39.194", "Ge 1.927 0.017 40.601", "Ge 5.777 3.865 40.601", "Si 5.735 0.059 40.620", "Si 1.886 3.908 40.595", "Ge 1.927 1.986 42.002", "Ge 5.777 5.830 42.010", "Si 1.885 5.792 42.001", "Si 5.735 1.947 42.012", "Si 3.847 1.945 43.410", "Si 0.002 5.791 43.409", "Ge 3.806 5.831 43.408", "Ge -0.039 1.985 43.410", "Ge -0.040 0.015 44.811", "Ge 3.806 3.866 44.815", "Si 3.848 0.057 44.808", "Si 0.001 3.907 44.812", "Ge 1.927 0.015 46.215", "Ge 5.777 3.865 46.215", "Si 5.733 0.055 46.211", "Si 1.883 3.906 46.216", "Ge 1.924 1.983 47.619", "Ge 5.774 5.834 47.617", "Si 1.884 5.791 47.617", "Si 5.734 1.939 47.614", "Si 3.850 1.943 49.018", "Si -0.001 5.794 49.018", "Ge 3.806 5.828 49.021", "Ge -0.045 1.977 49.021", "Ge -0.039 0.012 50.430", "Ge 3.811 3.861 50.429", "Si 3.846 0.056 50.415", "Si -0.005 3.906 50.414", "Ge 1.934 0.018 51.832", "Ge 5.784 3.867 51.832", "Si 5.726 0.052 51.818", "Si 1.876 3.902 51.816", "Ge 1.919 1.990 53.233", "Ge 5.769 5.840 53.234", "Si 1.886 5.782 53.218", "Si 5.735 1.933 53.219", "Si 3.854 1.964 54.623", "Si 0.005 5.814 54.623", "Ge 3.797 5.798 54.638", "Ge -0.052 1.949 54.638"]}, "run_times": ["r²SCAN relaxation in our DFT code, 28 runs (160 to 320 atoms): 76 to 311 s each on 16 vCPUs (AMD EPYC).", "search of the dopant's sites with the learned potential PET-MAD (160 atoms): 305 s on 16 vCPUs (Intel Xeon).", "r²SCAN single point in our DFT code, 31 runs (2 to 160 atoms): 4 to 562 s each on 16 vCPUs (AMD EPYC).", "HSE06 single point in our DFT code, 5 runs (160 atoms): 173 to 194 s each on 32 vCPUs (AMD EPYC).", "HSE06 single point in our DFT code, 7 runs (2 to 160 atoms): 7 to 179 s each on 16 vCPUs (AMD EPYC).", "r²SCAN single point in our DFT code, 4 runs (320 atoms): 284 to 395 s each on 32 vCPUs (AMD EPYC).", "r²SCAN band edges of a bulk crystal in our DFT code, 4 runs (2 to 8 atoms): 4 to 14 s each on 16 vCPUs (AMD EPYC).", "HSE06 band edges of a bulk crystal in our DFT code, 2 runs (2 to 8 atoms): 6 to 22 s each on 16 vCPUs (AMD EPYC)."]}